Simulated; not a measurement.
{"formula": "Mg3HgSe4", "space_group": "P-43m", "property": "doping limits", "method": {"name": "r²SCAN+rVV10 supercells of the charged native defects, at one k-point, corrected for their size, and set against HSE06's band edges", "program": "VASP 6.6.1, with our DFT code for the band edges and the permittivity, and pydefect 0.10.1 for the correction", "known_error": "Where two crystals' limits differed by 0.75 eV or more, the one with the lower value had reached the higher measured carrier density in 26 of 26 p-type pairs, mostly against three oxides, and 36 of 47 n-type ones, and in wide gaps the limits can be too hopeful by 0.7 eV or more."}, "notes": ["The limits are from vacancies of Mg, Hg and Se; interstitial Mg, Hg and Se; the antisites Se on Mg, Se on Hg, Mg on Se and Hg on Se. Net charges are in brackets, with any spin. With its electrons paired, each is taken at its usual charges, or, if it has none, at growing charges of both signs, up to one that is too great for it, and beyond 4 only as far as its ions' full charges lead. Unpaired electrons are tried where one of those states has a level for them. A listed state needn't be the defect's stable one anywhere in the gap, and at a high charge may include carriers that the host traps beside it. The supercell has 48 atoms, and its images lie 10.4 Å apart. There, at one mean-value k-point, away from Γ, VASP relaxed 52 defect structures with PBEsol, and then, with r²SCAN+rVV10, each defect's best at each charge that it held. A relaxation stops, often at its first step in the second functional, once it is predicted to gain under 4 meV more in the first or 8 meV in the second, and that gain is counted. One that runs out of steps may have up to 50 meV left. The size correction (after Kumagai and Oba) uses a static permittivity of 9.2.", "A limit is the Fermi level at which the first of these native defects costs nothing, and says nothing of whether a dopant dissolves or is shallow.", "The remaining notes are on the crystal's structure and ground state.", "The gap in r²SCAN+rVV10 is typically 20 to 30% too narrow, by our tests.", "With spin–orbit coupling a gap in r²SCAN+rVV10 is usually too narrow, so it needn't be nearer the real one than the gap without."], "caution": "Some of these results are doubtful; see the notes after them.", "structure": {"cell": {"a": 5.979}, "sites": [["Mg", "3c", 0, 0.5, 0.5], ["Hg", "1a", 0, 0, 0], ["Se", "4e", 0.2575, 0.2575, 0.2575]], "relaxed_in": "r²SCAN+rVV10", "starting_structure": "a calculated one, made by putting other elements into a structure from the Materials Project or the Crystallography Open Database and relaxing it with the learned potential PET-OMat"}, "values": {"host_band_gap_eV": 2.33, "p_type_limit_above_valence_band_eV": 0.34, "n_type_limit_below_conduction_band_eV": -0.17, "growth_for_these_limits": "the best for each doping"}, "ground_state": {"method": "r²SCAN+rVV10", "program": "our DFT code", "energy_above_hull_meV_per_atom": 31, "magnetic_order": "none"}, "notes_on_the_results": {"notes": ["Aligned by the mean electrostatic potential, HSE06's valence-band top lies 0.31 eV below r²SCAN+rVV10's, and its conduction-band bottom 0.19 eV above r²SCAN+rVV10's, whose gap is 1.83 eV with the supercell's settings. These values leave out spin–orbit coupling, which narrows the ground state's gap by 0.12 eV. The chemical potentials are bounded by the crystal's competing phases, calculated in our DFT code with r²SCAN+rVV10 at 0 K. Any lower form of its own formula is ignored. These energies put the crystal 31 meV per atom above its competing phases of other formulas, so it is taken as level with them, which narrows the chemical potentials' range or fixes them.", "p-type limit: 0.34 eV, counted from the valence-band top into the gap. With the Fermi level there, interstitial Mg (2+) costs nothing. This is with chemical potentials, counted from the elements at 0 K, of −2.88 eV for Mg, −0.44 eV for Hg and −0.07 eV for Se, in equilibrium with solid HgSe from the Materials Project, solid MgSe from the Materials Project and solid MgSe₂ from the Materials Project.", "In that growth, with the Fermi level at the valence-band top, the formation energies, in the order in which the donors would pin it, are −0.68 eV for interstitial Mg (2+), −0.57 eV for interstitial Hg (2+), 0.19 eV for Se on Mg (2+), 0.45 eV for Se on Hg (2+), 0.76 eV for Se on Mg (3+, spin 1/2), 0.53 eV for the Se vacancy (2+), 0.69 eV for Hg on Se (2+), 2.07 eV for Mg on Se (4+), 0.79 eV for Se on Mg (+, spin 1/2), 2.45 eV for Mg on Se (3+, spin 1/2), 0.88 eV for Se on Hg (+, spin 1/2), 2.43 eV for Mg on Se (2+), 1.22 eV for interstitial Hg (+, spin 1/2), 2.18 eV for the Se vacancy (+, spin 1/2), 2.48 eV for Hg on Se (+, spin 1/2) and 4.23 eV for Mg on Se (+, spin 1/2). Where a defect costs more at a greater charge, by these energies it never takes that charge with the Fermi level in the gap. For a lower form of Mg on Se (4+) and Hg on Se (4+) there is only a rough estimate from PBEsol, by which each would pin the Fermi level later. Interstitial Mg (2+) has 4 Se at 2.52 Å.", "n-type limit: −0.17 eV, counted from the conduction-band bottom into the gap, and so inside the band. Only with the Fermi level there would the Mg vacancy (2−) cost nothing. By HSE06's edges that is too near the edge to tell whether n-type doping is hindered. This is with chemical potentials, counted from the elements at 0 K, of −2.44 eV for Mg, 0.00 eV for Hg and −0.51 eV for Se, in equilibrium with elemental Hg, solid HgSe from the Materials Project and solid MgSe from the Materials Project.", "In that growth, with the Fermi level at the conduction-band bottom, the formation energies, in the order in which the acceptors would pin it, are 0.34 eV for the Mg vacancy (2−), 0.54 eV for the Hg vacancy (2−), 1.79 eV for Se on Mg (2−), 2.60 eV for interstitial Se (2−), 1.53 eV for the Mg vacancy (−, spin 1/2), 1.68 eV for the Hg vacancy (−, spin 1/2), 4.11 eV for the Se vacancy (2−), 2.19 eV for Se on Mg (−, spin 1/2), 4.91 eV for Hg on Se (2−), 2.64 eV for interstitial Se (−, spin 1/2) and 3.43 eV for Hg on Se (−, spin 1/2). Where a defect costs more at a greater charge, by these energies it never takes that charge with the Fermi level in the gap. For Mg on Se (2−) and Mg on Se (4−) there is only a rough estimate from PBEsol, by which each would pin the Fermi level later. Around the Mg vacancy (2−), its 4 nearest Se (at first 2.56 Å away) move about 0.15 Å inwards.", "Se on Mg (4+), Se on Hg (4+) and Se on Hg (3+) are left out, since each doesn't hold that charge here, and takes electrons from the valence band or from distant atoms. The Se vacancy (−), Se on Mg (4−) and Hg on Se (4−) are left out, since each doesn't hold that charge here, and gives electrons to the conduction band or to distant atoms. Whether a defect holds a charge was tested only in PBEsol or r²SCAN, so a state that is left out might be held with the Fermi level between r²SCAN's band edge and HSE06's. The n-type limit lies beyond r²SCAN's own band edge, so such a state could pin the Fermi level sooner. A hole or an electron in a wide orbital that is made of a band's own states is taken to move with that band's edge from r²SCAN to HSE06. The formation energies above include that change, which is 0.39 eV for the Se vacancy (2−) and 0.39 eV for Hg on Se (2−).", "Another form of this crystal is 1 meV per atom lower, so this one may be unstable to a distortion that this supercell can't hold."]}, "run_times": {"this_property": ["Our DFT code, r²SCAN single point, 2 runs (8 atoms): 7 s (54 k-points) and 8 s (256 k-points) on 4 vCPUs.", "Our DFT code, r²SCAN single point with band energies, 2 runs (8 atoms, 54 k-points): 6 s (bands at 2 k-points) and 9 s (bands at 19 k-points) on 4 vCPUs.", "Our DFT code, HSE06 single point (8 atoms, 54 k-points): 16 s on 16 vCPUs (AMD EPYC).", "Our DFT code, r²SCAN single point with band energies (8 atoms, 5×5×5 k-mesh, bands at 4 k-points): 8 s on 4 vCPUs (Intel Xeon 6975P-C).", "Our DFT code, r²SCAN DFPT Γ-point phonons, permittivity and Born charges with their ground state (8 atoms, 5×5×5 k-mesh, further k-points of its own for the field's response): 93 s on 4 vCPUs (Intel Xeon 6975P-C).", "pydefect, finite-size charge corrections, 79 runs: 2 to 4 s each on 4 vCPUs, summing to 3.6 min.", "Its runs, timed or not, include those on the perfect crystal, and any on an element, but not those behind its hull of competing phases."]}}